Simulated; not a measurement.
{"formula": "MgCdSe2", "space_group": "P3m1", "property": "point defect", "of": {"defect": "In on Cd's site"}, "method": {"name": "HSE06 supercell at one k-point, with the atoms held where r²SCAN+rVV10 left them after a search in PBEsol, and corrected for its size", "program": "VASP 6.6.1, with our DFT code for the band gap and the permittivities, and pydefect 0.10.1 for the correction"}, "notes": ["Charges from +1 to −1 were calculated, in a supercell of 48 atoms whose images lie 11.0 Å apart. There, at one mean-value k-point, away from Γ, VASP relaxed eleven defect structures with PBEsol, and then, with r²SCAN+rVV10, the best at each charge that the defect held. A relaxation stops, often at its first step in the second functional, once it is predicted to gain under 4 meV more in the first or 8 meV in the second, and that gain is counted. One that runs out of steps may have up to 50 meV left. The size correction (after Kumagai and Oba) uses a static permittivity of 7.8 to 8.2 by axis.", "Only the nearest neighbours are listed, so longer bonds may be left out.", "A shallow level's depth isn't the hybrid's own, since the model takes its mass and permittivity from the study in r²SCAN.", "The remaining notes are on the crystal's structure and ground state.", "The gap in r²SCAN+rVV10 is typically 20 to 30% too narrow, by our tests."], "values": {"host_band_gap_eV": 2.36, "stable_charges": [1, 0], "further_charges_may_be_stable": true, "transition_levels": [{"charges": "+1/0", "above_valence_band_eV": 2.33, "below_conduction_band_eV": 0.04, "kind": "shallow donor"}]}, "structure": {"cell": {"a": 4.262, "c": 6.922}, "sites": [["Mg", "1a", 0, 0, 0], ["Cd", "1b", "1/3", "2/3", 0.4932], ["Se", "1a", 0, 0, 0.6285], ["Se", "1b", "1/3", "2/3", 0.1111]], "relaxed_in": "r²SCAN+rVV10", "starting_structure": "a calculated one from the Open Quantum Materials Database"}, "ground_state": {"method": "r²SCAN+rVV10", "program": "our DFT code", "energy_above_hull_meV_per_atom": 13, "magnetic_order": "none"}, "notes_on_the_results": {"notes": ["VASP then ran HSE06 on four of the defect's structures and on the perfect cell, with the atoms held. Those are the states that were stable in r²SCAN or might become so, and the hybrid hasn't tested any other charge. The valence-band top is the perfect cell's highest level, moved by r²SCAN's step from its k-point to the true top, and the gap of 2.4 eV is HSE06's by our DFT code.", "As the Fermi level rises through the gap, the defect's charge goes from +1 to 0. (+1/0) is shallow: no deeper state of its electron was found, and a hydrogen-like model with a calculated band mass of 0.17 free-electron masses binds it by roughly 0.036 eV. No negative state was found to be stable in the gap (but no starting structure put a second electron into the first one's distortion).", "Counting from the valence-band top, the study from r²SCAN+rVV10's energies, in the same gap, has (+1/0) at 2.22 eV. That study's energy at a charge of 0 isn't plain r²SCAN's, whose self-interaction tends to spread a carrier. The trapped electron's energy is taken from its orbital, as calculated in the same structure without that carrier. Not all of that study's levels are settled.", "At a charge of +1, it has 4 Se at 2.57 to 2.60 Å, where Cd had 4 Se at 2.64 Å."], "on_the_method": {"known_error": "Twenty donors' levels were 0.13 eV from measured ones on average, but the eight deeper than 0.1 eV were 0.3 off and the worst 1.2."}}, "run_times": {"this_property": ["Our DFT code, r²SCAN single point, 2 runs (4 atoms): 7 s (108 k-points) and 9 s (450 k-points) on 4 vCPUs (AMD EPYC).", "Our DFT code, r²SCAN single point with band energies, 2 runs (4 atoms, 108 k-points): 6 s (bands at 3 k-points) and 8 s (bands at 69 k-points) on 4 vCPUs (AMD EPYC).", "Our DFT code, HSE06 single point (4 atoms, 108 k-points): 12 s on 16 vCPUs (Intel Xeon).", "Our DFT code, r²SCAN single point with band energies (4 atoms, 240 k-points, bands at 4 k-points): 10 s on 4 vCPUs (Intel Xeon).", "Our DFT code, r²SCAN DFPT Γ-point phonons, permittivity and Born charges with their ground state (4 atoms, 196 k-points, further k-points of its own for the field's response): 58 s on 4 vCPUs (Intel Xeon).", "pydefect, finite-size charge corrections, 16 runs: 2 to 3 s each on 4 vCPUs (AMD EPYC), summing to 37 s.", "Its runs, timed or not, include those on the perfect crystal, and the semilocal search for the defect's structures."]}}